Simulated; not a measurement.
{"material": "amorphous Zr₀.₈Mg₀.₂O₁.₈ on GaN", "family": "amorphous insulators on GaN and silicon carbide", "design": {"channel": "GaN", "host": "Zr", "guest": "Mg", "share": 0.2, "nitrogen": 0}, "what": "one periodic stack of amorphous Zr₀.₈Mg₀.₂O₁.₈ and GaN(0001), with two interfaces", "formula": "Ga120Mg8Zr32H18N120O81", "method": "Quenched from the melt with the learned potential PET-MAD, and partly relaxed in r²SCAN with the channel's inner planes held. The barriers use this stack's line-up, HSE06 edges for the channel, and dielectric-dependent PBE0 edges for the vibrating glass. The channel is two mirrored halves, whose backs are capped with hydrogen and face each other across a gap.", "check_against_measurements": {"summary": "Barriers for holes were compared with 18 photoemission values from three groups, mostly of simple oxides on GaN. A change of insulator within one group's values was 0.63 eV off, against 1.03 eV for predicting no change, but among the metal oxides alone it was hardly better than predicting no change. Barriers for electrons failed the same check (1.6 eV off, no better than no change), and oxynitrides, the interface's own dipole and the other properties are unchecked.", "properties": {"barrier for holes": {"bar": "missed, with an error in a change of 0.63 eV, where 0.5 was allowed and predicting no change gives 1.03", "least_change_taken_as_resolved": "0.65 eV"}}, "failed": {"barrier for electrons": "an error in a change of 1.63 eV, against a bar of 0.50 and 1.60 for predicting no change"}}, "known_limit": "Against 12 measured cases on GaN and SiC, ten of this method's conduction edges were within about 0.8 eV, as often high as low. MgO's was about 3 eV too low, and that of an oxide of Al and Ti 1.5 eV too high. So a change in the barrier for electrons between insulators was no better than predicting none.", "caveats": ["By our own rule, a cell is partly crystallised if its cations' strongest Bragg peak is over half a perfect crystal's. Glassy ones have 0.15 to 0.4 of it, and some lie between.", "The hybrid's gaps of these glasses can miss those of real films by about 2 eV either way. Silica's is 9.9 eV against a measured 8.9 (Afanas'ev and Stesmans, 2000), and MgO's barriers on GaN are 2.3 eV for holes and 0.1 for electrons, against a measured 1.2 and 2.8 (Supardan and colleagues, 2019)."], "against_photoemission": "This very pair wasn't compared. In the check's ZrO₂ on GaN, the insulator's conduction edge over the channel's valence edge is 0.32 eV below one group's measured value, and the barrier for holes is 0.75 eV above one group's measured value. This design may miss by another amount.", "quench_ps": 13.8, "partly_crystallised": false, "strongest_bragg_peak_of_the_cations": 0.285, "barriers_ev": {"electrons": 1.646, "holes": 1.076}, "r2scan_gap_at_one_k_point_ev": 2.374, "largest_force_left_ev_angstrom": 0.194, "structure_from_learned_potential": {"lattice_angstrom": [[9.567, 5.524, 0.0], [-9.567, 5.524, 0.0], [0.0, 0.0, 46.218]], "sites_fractional": [["Ga", 0.0053, 0.5079, 0.6066], ["Ga", 0.167, 0.8356, 0.6091], ["Ga", 0.0026, 0.0057, 0.6071], ["Ga", 0.1695, 0.3361, 0.608], ["Ga", 0.3342, 0.6694, 0.6075], ["Ga", 0.3322, 0.1695, 0.6076], ["Ga", 0.4976, 0.5036, 0.606], ["Ga", 0.6694, 0.8368, 0.6066], ["Ga", 0.4999, 0.0021, 0.6065], ["Ga", 0.6669, 0.3359, 0.605], ["Ga", 0.8385, 0.6732, 0.6078], ["Ga", 0.8346, 0.1657, 0.6049], ["N", 0.1701, 0.672, 0.5937], ["N", 0.3319, 0.0017, 0.5936], ["N", 0.1675, 0.1711, 0.5929], ["N", 0.3319, 0.5036, 0.593], ["N", 0.4997, 0.8339, 0.5931], ["N", 0.4997, 0.3358, 0.5933], ["N", 0.6685, 0.6691, 0.5933], ["N", 0.8359, 0.0015, 0.5922], ["N", 0.6672, 0.1684, 0.5928], ["N", 0.8367, 0.5041, 0.593], ["N", 0.0039, 0.8389, 0.5937], ["N", 0.0031, 0.3381, 0.5938], ["Ga", 0.1676, 0.668, 0.5511], ["Ga", 0.3325, 0.9999, 0.5514], ["Ga", 0.1667, 0.1672, 0.551], ["Ga", 0.3328, 0.5004, 0.5508], ["Ga", 0.4998, 0.8331, 0.551], ["Ga", 0.4993, 0.3332, 0.5508], ["Ga", 0.6673, 0.6671, 0.5511], ["Ga", 0.8339, 0.9997, 0.5504], ["Ga", 0.6664, 0.1664, 0.5505], ["Ga", 0.8342, 0.5011, 0.5508], ["Ga", 0.0009, 0.8342, 0.5514], ["Ga", 0.0012, 0.3344, 0.5511], ["N", 0.0, 0.5, 0.537], ["N", 0.1667, 0.8333, 0.537], ["N", 0.0, 0.0, 0.537], ["N", 0.1667, 0.3333, 0.537], ["N", 0.3333, 0.6667, 0.537], ["N", 0.3333, 0.1667, 0.537], ["N", 0.5, 0.5, 0.537], ["N", 0.6667, 0.8333, 0.537], ["N", 0.5, 0.0, 0.537], ["N", 0.6667, 0.3333, 0.537], ["N", 0.8333, 0.6667, 0.537], ["N", 0.8333, 0.1667, 0.537], ["Ga", 0.0, 0.5, 0.4947], ["Ga", 0.1667, 0.8333, 0.4947], ["Ga", 0.0, 0.0, 0.4947], ["Ga", 0.1667, 0.3333, 0.4947], ["Ga", 0.3333, 0.6667, 0.4947], ["Ga", 0.3333, 0.1667, 0.4947], ["Ga", 0.5, 0.5, 0.4947], ["Ga", 0.6667, 0.8333, 0.4947], ["Ga", 0.5, 0.0, 0.4947], ["Ga", 0.6667, 0.3333, 0.4947], ["Ga", 0.8333, 0.6667, 0.4947], ["Ga", 0.8333, 0.1667, 0.4947], ["N", 0.1667, 0.6667, 0.4808], ["N", 0.3333, 1.0, 0.4808], ["N", 0.1667, 0.1667, 0.4808], ["N", 0.3333, 0.5, 0.4808], ["N", 0.5, 0.8333, 0.4808], ["N", 0.5, 0.3333, 0.4808], ["N", 0.6667, 0.6667, 0.4808], ["N", 0.8333, 1.0, 0.4808], ["N", 0.6667, 0.1667, 0.4808], ["N", 0.8333, 0.5, 0.4808], ["N", 0.0, 0.8333, 0.4808], ["N", 1.0, 0.3333, 0.4808], ["Ga", 0.1667, 0.6667, 0.4385], ["Ga", 0.3333, 1.0, 0.4385], ["Ga", 0.1667, 0.1667, 0.4385], ["Ga", 0.3333, 0.5, 0.4385], ["Ga", 0.5, 0.8333, 0.4385], ["Ga", 0.5, 0.3333, 0.4385], ["Ga", 0.6667, 0.6667, 0.4385], ["Ga", 0.8333, 1.0, 0.4385], ["Ga", 0.6667, 0.1667, 0.4385], ["Ga", 0.8333, 0.5, 0.4385], ["Ga", 0.0, 0.8333, 0.4385], ["Ga", 1.0, 0.3333, 0.4385], ["N", 0.0, 0.5, 0.4246], ["N", 0.1667, 0.8333, 0.4246], ["N", 0.0, 0.0, 0.4246], ["N", 0.1667, 0.3333, 0.4246], ["N", 0.3333, 0.6667, 0.4246], ["N", 0.3333, 0.1667, 0.4246], ["N", 0.5, 0.5, 0.4246], ["N", 0.6667, 0.8333, 0.4246], ["N", 0.5, 0.0, 0.4246], ["N", 0.6667, 0.3333, 0.4246], ["N", 0.8333, 0.6667, 0.4246], ["N", 0.8333, 0.1667, 0.4246], ["Ga", 0.0, 0.5, 0.3823], ["Ga", 0.1667, 0.8333, 0.3823], ["Ga", 0.0, 0.0, 0.3823], ["Ga", 0.1667, 0.3333, 0.3823], ["Ga", 0.3333, 0.6667, 0.3823], ["Ga", 0.3333, 0.1667, 0.3823], ["Ga", 0.5, 0.5, 0.3823], ["Ga", 0.6667, 0.8333, 0.3823], ["Ga", 0.5, 0.0, 0.3823], ["Ga", 0.6667, 0.3333, 0.3823], ["Ga", 0.8333, 0.6667, 0.3823], ["Ga", 0.8333, 0.1667, 0.3823], ["N", 0.1667, 0.6667, 0.3684], ["N", 0.3333, 1.0, 0.3684], ["N", 0.1667, 0.1667, 0.3684], ["N", 0.3333, 0.5, 0.3684], ["N", 0.5, 0.8333, 0.3684], ["N", 0.5, 0.3333, 0.3684], ["N", 0.6667, 0.6667, 0.3684], ["N", 0.8333, 1.0, 0.3684], ["N", 0.6667, 0.1667, 0.3684], ["N", 0.8333, 0.5, 0.3684], ["N", 0.0, 0.8333, 0.3684], ["N", 1.0, 0.3333, 0.3684], ["H", 0.3333, 1.0, 0.3464], ["H", 0.1667, 0.1667, 0.3464], ["H", 0.3333, 0.5, 0.3464], ["H", 0.5, 0.8333, 0.3464], ["H", 0.6667, 0.6667, 0.3464], ["H", 0.6667, 0.1667, 0.3464], ["H", 0.8333, 0.5, 0.3464], ["H", 0.0, 0.8333, 0.3464], ["H", 1.0, 0.3333, 0.3464], ["Ga", 0.0058, 0.5002, 0.9991], ["Ga", 0.1683, 0.8322, 0.9995], ["Ga", 0.999, 0.9957, 0.0017], ["Ga", 0.1704, 0.3356, 1.0], ["Ga", 0.3321, 0.6626, 0.0002], ["Ga", 0.3251, 0.1632, 0.0008], ["Ga", 0.5029, 0.4998, 0.0005], ["Ga", 0.6692, 0.8327, 0.0012], ["Ga", 0.5019, 0.9993, 0.9982], ["Ga", 0.6716, 0.3301, 0.0018], ["Ga", 0.8373, 0.6667, 0.9984], ["Ga", 0.8396, 0.1647, 0.0007], ["N", 0.1684, 0.6653, 0.0139], ["N", 0.3347, 0.0, 0.013], ["N", 0.1618, 0.1657, 0.0148], ["N", 0.3366, 0.4985, 0.0144], ["N", 0.4997, 0.831, 0.0132], ["N", 0.5018, 0.33, 0.0131], ["N", 0.6708, 0.6652, 0.0139], ["N", 0.8333, 0.9975, 0.0148], ["N", 0.6703, 0.1632, 0.0139], ["N", 0.8378, 0.5004, 0.0128], ["N", 0.0015, 0.831, 0.0142], ["N", 0.0037, 0.3353, 0.0141], ["Ga", 0.1668, 0.6663, 0.0561], ["Ga", 0.3337, 0.9997, 0.0556], ["Ga", 0.1659, 0.1669, 0.0566], ["Ga", 0.3336, 0.4997, 0.0563], ["Ga", 0.4998, 0.8332, 0.0557], ["Ga", 0.5001, 0.3329, 0.056], ["Ga", 0.6677, 0.6664, 0.0561], ["Ga", 0.8334, 0.9999, 0.0567], ["Ga", 0.6669, 0.1655, 0.0561], ["Ga", 0.8347, 0.5009, 0.0558], ["Ga", 0.0002, 0.8327, 0.0562], ["Ga", 0.0008, 0.3341, 0.0561], ["N", 0.0, 0.5, 0.07], ["N", 0.1667, 0.8333, 0.07], ["N", 0.0, 0.0, 0.07], ["N", 0.1667, 0.3333, 0.07], ["N", 0.3333, 0.6667, 0.07], ["N", 0.3333, 0.1667, 0.07], ["N", 0.5, 0.5, 0.07], ["N", 0.6667, 0.8333, 0.07], ["N", 0.5, 0.0, 0.07], ["N", 0.6667, 0.3333, 0.07], ["N", 0.8333, 0.6667, 0.07], ["N", 0.8333, 0.1667, 0.07], ["Ga", 0.0, 0.5, 0.1124], ["Ga", 0.1667, 0.8333, 0.1124], ["Ga", 0.0, 0.0, 0.1124], ["Ga", 0.1667, 0.3333, 0.1124], ["Ga", 0.3333, 0.6667, 0.1124], ["Ga", 0.3333, 0.1667, 0.1124], ["Ga", 0.5, 0.5, 0.1124], ["Ga", 0.6667, 0.8333, 0.1124], ["Ga", 0.5, 0.0, 0.1124], ["Ga", 0.6667, 0.3333, 0.1124], ["Ga", 0.8333, 0.6667, 0.1124], ["Ga", 0.8333, 0.1667, 0.1124], ["N", 0.1667, 0.6667, 0.1262], ["N", 0.3333, 1.0, 0.1262], ["N", 0.1667, 0.1667, 0.1262], ["N", 0.3333, 0.5, 0.1262], ["N", 0.5, 0.8333, 0.1262], ["N", 0.5, 0.3333, 0.1262], ["N", 0.6667, 0.6667, 0.1262], ["N", 0.8333, 1.0, 0.1262], ["N", 0.6667, 0.1667, 0.1262], ["N", 0.8333, 0.5, 0.1262], ["N", 0.0, 0.8333, 0.1262], ["N", 1.0, 0.3333, 0.1262], ["Ga", 0.1667, 0.6667, 0.1686], ["Ga", 0.3333, 1.0, 0.1686], ["Ga", 0.1667, 0.1667, 0.1686], ["Ga", 0.3333, 0.5, 0.1686], ["Ga", 0.5, 0.8333, 0.1686], ["Ga", 0.5, 0.3333, 0.1686], ["Ga", 0.6667, 0.6667, 0.1686], ["Ga", 0.8333, 1.0, 0.1686], ["Ga", 0.6667, 0.1667, 0.1686], ["Ga", 0.8333, 0.5, 0.1686], ["Ga", 0.0, 0.8333, 0.1686], ["Ga", 1.0, 0.3333, 0.1686], ["N", 0.0, 0.5, 0.1824], ["N", 0.1667, 0.8333, 0.1824], ["N", 0.0, 0.0, 0.1824], ["N", 0.1667, 0.3333, 0.1824], ["N", 0.3333, 0.6667, 0.1824], ["N", 0.3333, 0.1667, 0.1824], ["N", 0.5, 0.5, 0.1824], ["N", 0.6667, 0.8333, 0.1824], ["N", 0.5, 0.0, 0.1824], ["N", 0.6667, 0.3333, 0.1824], ["N", 0.8333, 0.6667, 0.1824], ["N", 0.8333, 0.1667, 0.1824], ["Ga", 0.0, 0.5, 0.2248], ["Ga", 0.1667, 0.8333, 0.2248], ["Ga", 0.0, 0.0, 0.2248], ["Ga", 0.1667, 0.3333, 0.2248], ["Ga", 0.3333, 0.6667, 0.2248], ["Ga", 0.3333, 0.1667, 0.2248], ["Ga", 0.5, 0.5, 0.2248], ["Ga", 0.6667, 0.8333, 0.2248], ["Ga", 0.5, 0.0, 0.2248], ["Ga", 0.6667, 0.3333, 0.2248], ["Ga", 0.8333, 0.6667, 0.2248], ["Ga", 0.8333, 0.1667, 0.2248], ["N", 0.1667, 0.6667, 0.2386], ["N", 0.3333, 1.0, 0.2386], ["N", 0.1667, 0.1667, 0.2386], ["N", 0.3333, 0.5, 0.2386], ["N", 0.5, 0.8333, 0.2386], ["N", 0.5, 0.3333, 0.2386], ["N", 0.6667, 0.6667, 0.2386], ["N", 0.8333, 1.0, 0.2386], ["N", 0.6667, 0.1667, 0.2386], ["N", 0.8333, 0.5, 0.2386], ["N", 0.0, 0.8333, 0.2386], ["N", 1.0, 0.3333, 0.2386], ["H", 0.3333, 1.0, 0.2607], ["H", 0.1667, 0.1667, 0.2607], ["H", 0.3333, 0.5, 0.2607], ["H", 0.5, 0.8333, 0.2607], ["H", 0.6667, 0.6667, 0.2607], ["H", 0.6667, 0.1667, 0.2607], ["H", 0.8333, 0.5, 0.2607], ["H", 0.0, 0.8333, 0.2607], ["H", 1.0, 0.3333, 0.2607], ["O", 0.3837, 0.3675, 0.8601], ["Zr", 0.5031, 0.6772, 0.938], ["O", 0.6787, 0.7932, 0.7531], ["O", 0.5205, 0.9661, 0.7511], ["O", 0.1963, 0.3409, 0.6479], ["O", 0.2898, 0.7306, 0.8418], ["O", 0.1569, 0.0949, 0.7978], ["O", 0.6786, 0.8191, 0.961], ["O", 0.4471, 0.0196, 0.8737], ["O", 0.067, 0.8347, 0.8474], ["O", 0.626, 0.2905, 0.7453], ["O", 0.3051, 0.1968, 0.9625], ["Zr", 0.8306, 0.3046, 0.9374], ["Zr", 0.0284, 0.682, 0.9321], ["Zr", 0.5112, 0.0047, 0.9168], ["O", 0.9938, 0.7712, 0.7945], ["O", 0.7116, 0.1566, 0.9088], ["O", 0.1848, 0.1745, 0.9007], ["Mg", 0.8438, 0.1238, 0.8801], ["Zr", 0.9988, 0.3111, 0.7271], ["O", 0.9584, 0.4571, 0.7539], ["Zr", 0.6133, 0.1142, 0.7212], ["O", 0.1482, 0.3702, 0.8233], ["Zr", 0.6955, 0.9728, 0.7716], ["O", 0.8747, 0.1798, 0.9613], ["O", 0.5369, 0.378, 0.9038], ["Zr", 0.1865, 0.3232, 0.8664], ["Zr", 0.141, 0.5615, 0.829], ["Mg", 0.3338, 0.0088, 0.6669], ["O", 0.6647, 0.0001, 0.695], ["Zr", 0.7726, 0.3329, 0.7741], ["O", 0.1651, 0.4959, 0.6984], ["Zr", 0.4065, 0.1858, 0.8775], ["O", 0.9049, 0.0089, 0.9079], ["O", 0.084, 0.7112, 0.7149], ["O", 0.5555, 0.8724, 0.8039], ["O", 0.8718, 0.4663, 0.9081], ["O", 0.3261, 0.6318, 0.9604], ["O", 0.0614, 0.261, 0.7627], ["Zr", 0.8413, 0.3351, 0.662], ["O", 0.6961, 0.1658, 0.799], ["O", 0.1539, 0.818, 0.6496], ["O", 0.4506, 0.1382, 0.7059], ["O", 0.4801, 0.8104, 0.9108], ["Mg", 0.8377, 0.0187, 0.6713], ["O", 0.3644, 0.5214, 0.9098], ["O", 0.481, 0.9883, 0.6459], ["O", 0.6693, 0.8674, 0.6454], ["O", 0.2214, 0.8798, 0.7629], ["O", 0.818, 0.3013, 0.7028], ["Zr", 0.699, 0.7156, 0.714], ["Mg", 0.3739, 0.8536, 0.7842], ["O", 0.6731, 0.3219, 0.9603], ["Zr", 0.7936, 0.4027, 0.8676], ["O", 0.011, 0.5121, 0.6484], ["O", 0.5861, 0.2655, 0.8525], ["Zr", 0.8372, 0.8287, 0.9333], ["Zr", 0.5545, 0.5406, 0.8782], ["O", 0.987, 0.9893, 0.9614], ["O", 0.493, 0.5085, 0.6459], ["O", 0.3406, 0.849, 0.6929], ["Zr", 0.4915, 0.3118, 0.9443], ["Zr", 0.1933, 0.9503, 0.8127], ["O", 0.1651, 0.9954, 0.6931], ["Zr", 0.1615, 0.6679, 0.68], ["O", 0.512, 0.5005, 0.9602], ["Zr", 0.5136, 0.8508, 0.6705], ["O", 0.0069, 0.4939, 0.9574], ["Zr", 0.042, 0.6807, 0.7603], ["Mg", 0.6654, 0.5148, 0.658], ["O", 0.0052, 0.1801, 0.6972], ["Zr", 0.1634, 0.1596, 0.675], ["Zr", 0.0382, 0.9748, 0.8742], ["O", 0.8432, 0.8588, 0.6927], ["O", 0.0126, 0.1365, 0.8542], ["Zr", 0.4983, 0.3444, 0.7206], ["O", 0.5147, 0.6781, 0.8577], ["O", 0.7057, 0.6954, 0.8111], ["O", 0.1802, 0.6651, 0.9119], ["O", 0.8396, 0.1726, 0.6451], ["O", 0.5152, 0.4685, 0.7534], ["O", 0.0166, 0.2979, 0.912], ["O", 0.4183, 0.1275, 0.9194], ["Zr", 0.3435, 0.4991, 0.6744], ["O", 0.1736, 0.6502, 0.7882], ["O", 0.3262, 0.3323, 0.6991], ["Zr", 0.0693, 0.1649, 0.9364], ["O", 0.7231, 0.5495, 0.8598], ["O", 0.3943, 0.0019, 0.8127], ["O", 0.1534, 0.8063, 0.9609], ["O", 0.1659, 0.3453, 0.9596], ["O", 0.8591, 0.6816, 0.9581], ["O", 0.2332, 0.0783, 0.853], ["Zr", 0.1787, 0.496, 0.9269], ["Zr", 0.5852, 0.0864, 0.8375], ["O", 0.9912, 0.82, 0.908], ["O", 0.6829, 0.3519, 0.6457], ["O", 0.3106, 0.1538, 0.6469], ["O", 0.7944, 0.164, 0.7477], ["O", 0.6361, 0.5061, 0.6988], ["O", 0.8395, 0.6744, 0.6472], ["O", 0.9516, 0.5464, 0.8412], ["O", 0.3298, 0.663, 0.6497], ["O", 0.6702, 0.9838, 0.8589], ["O", 0.7723, 0.496, 0.7939], ["Mg", 0.3525, 0.6961, 0.8783], ["O", 0.8167, 0.252, 0.8534], ["Zr", 0.0414, 0.1787, 0.8023], ["Zr", 0.69, 0.603, 0.7737], ["Zr", 0.6689, 0.8339, 0.8353], ["O", 0.8289, 0.6658, 0.7424], ["O", 0.1772, 0.4942, 0.8729], ["O", 0.002, 0.016, 0.6475], ["Zr", 0.8781, 0.6915, 0.8319], ["Mg", 0.9873, 0.8419, 0.6683], ["O", 0.6618, 0.6852, 0.9113], ["Mg", 0.2503, 0.9245, 0.7218], ["O", 0.5156, 0.0027, 0.9593], ["O", 0.5082, 0.6788, 0.6945], ["O", 0.8432, 0.0115, 0.8018], ["O", 0.8464, 0.8456, 0.8544]]}, "structure_after_r2scan": {"lattice_angstrom": [[9.567, 5.524, 0.0], [-9.567, 5.524, 0.0], [0.0, 0.0, 46.218]], "sites_fractional": [["Ga", 0.0019, 0.5047, 0.6068], ["Ga", 0.1641, 0.8325, 0.6094], ["Ga", 0.9996, 0.0023, 0.6075], ["Ga", 0.1665, 0.3326, 0.6083], ["Ga", 0.3312, 0.6661, 0.6078], ["Ga", 0.3288, 0.1657, 0.608], ["Ga", 0.4949, 0.5007, 0.6064], ["Ga", 0.666, 0.8335, 0.6067], ["Ga", 0.4963, 0.9985, 0.6068], ["Ga", 0.6643, 0.3327, 0.6051], ["Ga", 0.8353, 0.6697, 0.6078], ["Ga", 0.8318, 0.1624, 0.6049], ["N", 0.1673, 0.6689, 0.5939], ["N", 0.3291, 0.9988, 0.5937], ["N", 0.1645, 0.168, 0.5931], ["N", 0.3291, 0.5006, 0.5932], ["N", 0.4967, 0.831, 0.5932], ["N", 0.4968, 0.3327, 0.5935], ["N", 0.6657, 0.6663, 0.5934], ["N", 0.8332, 0.9983, 0.5924], ["N", 0.6644, 0.1652, 0.5929], ["N", 0.8341, 0.5012, 0.593], ["N", 0.0012, 0.836, 0.5939], ["N", 0.0005, 0.3352, 0.5939], ["Ga", 0.1673, 0.6677, 0.5513], ["Ga", 0.3321, 0.9996, 0.5515], ["Ga", 0.1664, 0.1669, 0.5512], ["Ga", 0.3325, 0.5002, 0.551], ["Ga", 0.4994, 0.8327, 0.5511], ["Ga", 0.4989, 0.3329, 0.551], ["Ga", 0.667, 0.6668, 0.5512], ["Ga", 0.8337, 0.9993, 0.5506], ["Ga", 0.6659, 0.1661, 0.5506], ["Ga", 0.8339, 0.5008, 0.5509], ["Ga", 0.0006, 0.8339, 0.5515], ["Ga", 0.001, 0.3341, 0.5512], ["N", 0.0, 0.5, 0.537], ["N", 0.1667, 0.8333, 0.537], ["N", 0.0, 0.0, 0.537], ["N", 0.1667, 0.3333, 0.537], ["N", 0.3333, 0.6667, 0.537], ["N", 0.3333, 0.1667, 0.537], ["N", 0.5, 0.5, 0.537], ["N", 0.6667, 0.8333, 0.537], ["N", 0.5, 0.0, 0.537], ["N", 0.6667, 0.3333, 0.537], ["N", 0.8333, 0.6667, 0.537], ["N", 0.8333, 0.1667, 0.537], ["Ga", 0.0, 0.5, 0.4947], ["Ga", 0.1667, 0.8333, 0.4947], ["Ga", 0.0, 0.0, 0.4947], ["Ga", 0.1667, 0.3333, 0.4947], ["Ga", 0.3333, 0.6667, 0.4947], ["Ga", 0.3333, 0.1667, 0.4947], ["Ga", 0.5, 0.5, 0.4947], ["Ga", 0.6667, 0.8333, 0.4947], ["Ga", 0.5, 0.0, 0.4947], ["Ga", 0.6667, 0.3333, 0.4947], ["Ga", 0.8333, 0.6667, 0.4947], ["Ga", 0.8333, 0.1667, 0.4947], ["N", 0.1667, 0.6667, 0.4808], ["N", 0.3333, 1.0, 0.4808], ["N", 0.1667, 0.1667, 0.4808], ["N", 0.3333, 0.5, 0.4808], ["N", 0.5, 0.8333, 0.4808], ["N", 0.5, 0.3333, 0.4808], ["N", 0.6667, 0.6667, 0.4808], ["N", 0.8333, 1.0, 0.4808], ["N", 0.6667, 0.1667, 0.4808], ["N", 0.8333, 0.5, 0.4808], ["N", 0.0, 0.8333, 0.4808], ["N", 1.0, 0.3333, 0.4808], ["Ga", 0.1667, 0.6667, 0.4385], ["Ga", 0.3333, 1.0, 0.4385], ["Ga", 0.1667, 0.1667, 0.4385], ["Ga", 0.3333, 0.5, 0.4385], ["Ga", 0.5, 0.8333, 0.4385], ["Ga", 0.5, 0.3333, 0.4385], ["Ga", 0.6667, 0.6667, 0.4385], ["Ga", 0.8333, 1.0, 0.4385], ["Ga", 0.6667, 0.1667, 0.4385], ["Ga", 0.8333, 0.5, 0.4385], ["Ga", 0.0, 0.8333, 0.4385], ["Ga", 1.0, 0.3333, 0.4385], ["N", 0.0, 0.5, 0.4246], ["N", 0.1667, 0.8333, 0.4246], ["N", 0.0, 0.0, 0.4246], ["N", 0.1667, 0.3333, 0.4246], ["N", 0.3333, 0.6667, 0.4246], ["N", 0.3333, 0.1667, 0.4246], ["N", 0.5, 0.5, 0.4246], ["N", 0.6667, 0.8333, 0.4246], ["N", 0.5, 0.0, 0.4246], ["N", 0.6667, 0.3333, 0.4246], ["N", 0.8333, 0.6667, 0.4246], ["N", 0.8333, 0.1667, 0.4246], ["Ga", 0.0, 0.5, 0.3823], ["Ga", 0.1667, 0.8333, 0.3823], ["Ga", 0.0, 0.0, 0.3823], ["Ga", 0.1667, 0.3333, 0.3823], ["Ga", 0.3333, 0.6667, 0.3823], ["Ga", 0.3333, 0.1667, 0.3823], ["Ga", 0.5, 0.5, 0.3823], ["Ga", 0.6667, 0.8333, 0.3823], ["Ga", 0.5, 0.0, 0.3823], ["Ga", 0.6667, 0.3333, 0.3823], ["Ga", 0.8333, 0.6667, 0.3823], ["Ga", 0.8333, 0.1667, 0.3823], ["N", 0.1667, 0.6667, 0.3684], ["N", 0.3333, 1.0, 0.3684], ["N", 0.1667, 0.1667, 0.3684], ["N", 0.3333, 0.5, 0.3684], ["N", 0.5, 0.8333, 0.3684], ["N", 0.5, 0.3333, 0.3684], ["N", 0.6667, 0.6667, 0.3684], ["N", 0.8333, 1.0, 0.3684], ["N", 0.6667, 0.1667, 0.3684], ["N", 0.8333, 0.5, 0.3684], ["N", 0.0, 0.8333, 0.3684], ["N", 1.0, 0.3333, 0.3684], ["H", 0.3333, 1.0, 0.3464], ["H", 0.1667, 0.1667, 0.3464], ["H", 0.3333, 0.5, 0.3464], ["H", 0.5, 0.8333, 0.3464], ["H", 0.6667, 0.6667, 0.3464], ["H", 0.6667, 0.1667, 0.3464], ["H", 0.8333, 0.5, 0.3464], ["H", 0.0, 0.8333, 0.3464], ["H", 1.0, 0.3333, 0.3464], ["Ga", 0.0057, 0.5008, 0.9991], ["Ga", 0.1685, 0.8332, 0.9991], ["Ga", 0.9988, 0.9972, 0.0016], ["Ga", 0.1689, 0.3365, 0.9999], ["Ga", 0.3322, 0.6638, 0.9999], ["Ga", 0.3234, 0.1641, 1.0], ["Ga", 0.5026, 0.5023, 0.0006], ["Ga", 0.6705, 0.8346, 0.001], ["Ga", 0.5035, 0.0013, 0.9974], ["Ga", 0.6684, 0.3316, 0.0026], ["Ga", 0.8383, 0.6687, 0.9981], ["Ga", 0.8382, 0.1672, 0.0004], ["N", 0.1684, 0.6663, 0.0137], ["N", 0.3358, 0.0022, 0.0123], ["N", 0.162, 0.1671, 0.0146], ["N", 0.3357, 0.4996, 0.0144], ["N", 0.5003, 0.8327, 0.0128], ["N", 0.4985, 0.3307, 0.0132], ["N", 0.6718, 0.667, 0.0138], ["N", 0.8338, 0.0003, 0.0146], ["N", 0.6693, 0.1653, 0.014], ["N", 0.8374, 0.5015, 0.0128], ["N", 0.0021, 0.8326, 0.0141], ["N", 0.0032, 0.3362, 0.0143], ["Ga", 0.1668, 0.6665, 0.0559], ["Ga", 0.334, 0.0002, 0.0552], ["Ga", 0.166, 0.1671, 0.0565], ["Ga", 0.3333, 0.4998, 0.0562], ["Ga", 0.4997, 0.8334, 0.0555], ["Ga", 0.4992, 0.3328, 0.056], ["Ga", 0.668, 0.6668, 0.056], ["Ga", 0.8334, 0.0003, 0.0565], ["Ga", 0.6667, 0.1655, 0.0561], ["Ga", 0.8349, 0.5014, 0.0557], ["Ga", 0.0002, 0.8328, 0.056], ["Ga", 0.0007, 0.3341, 0.0561], ["N", 0.0, 0.5, 0.07], ["N", 0.1667, 0.8333, 0.07], ["N", 0.0, 0.0, 0.07], ["N", 0.1667, 0.3333, 0.07], ["N", 0.3333, 0.6667, 0.07], ["N", 0.3333, 0.1667, 0.07], ["N", 0.5, 0.5, 0.07], ["N", 0.6667, 0.8333, 0.07], ["N", 0.5, 0.0, 0.07], ["N", 0.6667, 0.3333, 0.07], ["N", 0.8333, 0.6667, 0.07], ["N", 0.8333, 0.1667, 0.07], ["Ga", 0.0, 0.5, 0.1124], ["Ga", 0.1667, 0.8333, 0.1124], ["Ga", 0.0, 0.0, 0.1124], ["Ga", 0.1667, 0.3333, 0.1124], ["Ga", 0.3333, 0.6667, 0.1124], ["Ga", 0.3333, 0.1667, 0.1124], ["Ga", 0.5, 0.5, 0.1124], ["Ga", 0.6667, 0.8333, 0.1124], ["Ga", 0.5, 0.0, 0.1124], ["Ga", 0.6667, 0.3333, 0.1124], ["Ga", 0.8333, 0.6667, 0.1124], ["Ga", 0.8333, 0.1667, 0.1124], ["N", 0.1667, 0.6667, 0.1262], ["N", 0.3333, 1.0, 0.1262], ["N", 0.1667, 0.1667, 0.1262], ["N", 0.3333, 0.5, 0.1262], ["N", 0.5, 0.8333, 0.1262], ["N", 0.5, 0.3333, 0.1262], ["N", 0.6667, 0.6667, 0.1262], ["N", 0.8333, 1.0, 0.1262], ["N", 0.6667, 0.1667, 0.1262], ["N", 0.8333, 0.5, 0.1262], ["N", 0.0, 0.8333, 0.1262], ["N", 1.0, 0.3333, 0.1262], ["Ga", 0.1667, 0.6667, 0.1686], ["Ga", 0.3333, 1.0, 0.1686], ["Ga", 0.1667, 0.1667, 0.1686], ["Ga", 0.3333, 0.5, 0.1686], ["Ga", 0.5, 0.8333, 0.1686], ["Ga", 0.5, 0.3333, 0.1686], ["Ga", 0.6667, 0.6667, 0.1686], ["Ga", 0.8333, 1.0, 0.1686], ["Ga", 0.6667, 0.1667, 0.1686], ["Ga", 0.8333, 0.5, 0.1686], ["Ga", 0.0, 0.8333, 0.1686], ["Ga", 1.0, 0.3333, 0.1686], ["N", 0.0, 0.5, 0.1824], ["N", 0.1667, 0.8333, 0.1824], ["N", 0.0, 0.0, 0.1824], ["N", 0.1667, 0.3333, 0.1824], ["N", 0.3333, 0.6667, 0.1824], ["N", 0.3333, 0.1667, 0.1824], ["N", 0.5, 0.5, 0.1824], ["N", 0.6667, 0.8333, 0.1824], ["N", 0.5, 0.0, 0.1824], ["N", 0.6667, 0.3333, 0.1824], ["N", 0.8333, 0.6667, 0.1824], ["N", 0.8333, 0.1667, 0.1824], ["Ga", 0.0, 0.5, 0.2248], ["Ga", 0.1667, 0.8333, 0.2248], ["Ga", 0.0, 0.0, 0.2248], ["Ga", 0.1667, 0.3333, 0.2248], ["Ga", 0.3333, 0.6667, 0.2248], ["Ga", 0.3333, 0.1667, 0.2248], ["Ga", 0.5, 0.5, 0.2248], ["Ga", 0.6667, 0.8333, 0.2248], ["Ga", 0.5, 0.0, 0.2248], ["Ga", 0.6667, 0.3333, 0.2248], ["Ga", 0.8333, 0.6667, 0.2248], ["Ga", 0.8333, 0.1667, 0.2248], ["N", 0.1667, 0.6667, 0.2386], ["N", 0.3333, 1.0, 0.2386], ["N", 0.1667, 0.1667, 0.2386], ["N", 0.3333, 0.5, 0.2386], ["N", 0.5, 0.8333, 0.2386], ["N", 0.5, 0.3333, 0.2386], ["N", 0.6667, 0.6667, 0.2386], ["N", 0.8333, 1.0, 0.2386], ["N", 0.6667, 0.1667, 0.2386], ["N", 0.8333, 0.5, 0.2386], ["N", 0.0, 0.8333, 0.2386], ["N", 1.0, 0.3333, 0.2386], ["H", 0.3333, 1.0, 0.2607], ["H", 0.1667, 0.1667, 0.2607], ["H", 0.3333, 0.5, 0.2607], ["H", 0.5, 0.8333, 0.2607], ["H", 0.6667, 0.6667, 0.2607], ["H", 0.6667, 0.1667, 0.2607], ["H", 0.8333, 0.5, 0.2607], ["H", 0.0, 0.8333, 0.2607], ["H", 1.0, 0.3333, 0.2607], ["O", 0.3849, 0.3694, 0.8601], ["Zr", 0.5084, 0.6857, 0.9378], ["O", 0.6714, 0.7894, 0.7543], ["O", 0.5155, 0.9631, 0.7498], ["O", 0.1903, 0.3345, 0.6482], ["O", 0.2775, 0.709, 0.8398], ["O", 0.1475, 0.0954, 0.7957], ["O", 0.684, 0.8229, 0.961], ["O", 0.4342, 0.0042, 0.8742], ["O", 0.0639, 0.8389, 0.8442], ["O", 0.6133, 0.2803, 0.7467], ["O", 0.2984, 0.1949, 0.961], ["Zr", 0.8218, 0.3165, 0.9396], ["Zr", 0.0347, 0.6858, 0.9316], ["Zr", 0.5243, 0.0157, 0.9158], ["O", 0.9611, 0.7642, 0.7934], ["O", 0.7239, 0.1847, 0.9059], ["O", 0.2037, 0.1693, 0.8998], ["Mg", 0.8627, 0.1454, 0.8795], ["Zr", 0.9911, 0.3062, 0.7275], ["O", 0.9425, 0.4469, 0.7522], ["Zr", 0.6085, 0.1111, 0.7208], ["O", 0.1437, 0.3645, 0.8242], ["Zr", 0.6745, 0.9641, 0.7724], ["O", 0.8634, 0.1884, 0.9611], ["O", 0.5366, 0.3798, 0.9034], ["Zr", 0.1857, 0.32, 0.867], ["Zr", 0.1062, 0.5309, 0.834], ["Mg", 0.3307, 0.0055, 0.668], ["O", 0.6596, 0.9949, 0.6948], ["Zr", 0.7622, 0.3235, 0.7747], ["O", 0.1584, 0.4887, 0.6983], ["Zr", 0.4032, 0.1845, 0.8773], ["O", 0.9197, 0.0148, 0.9081], ["O", 0.0714, 0.6977, 0.7146], ["O", 0.5436, 0.8694, 0.8071], ["O", 0.8737, 0.4759, 0.9095], ["O", 0.3294, 0.6345, 0.9602], ["O", 0.0507, 0.2611, 0.7639], ["Zr", 0.8375, 0.3279, 0.6621], ["O", 0.6853, 0.162, 0.8017], ["O", 0.148, 0.8122, 0.6498], ["O", 0.453, 0.1418, 0.7043], ["O", 0.4839, 0.8174, 0.9107], ["Mg", 0.8311, 0.0105, 0.6716], ["O", 0.3722, 0.5218, 0.9111], ["O", 0.4738, 0.9803, 0.646], ["O", 0.6623, 0.8599, 0.6456], ["O", 0.1867, 0.8623, 0.7635], ["O", 0.8117, 0.2936, 0.7028], ["Zr", 0.6893, 0.7078, 0.7149], ["Mg", 0.3325, 0.783, 0.8008], ["O", 0.6655, 0.3279, 0.9612], ["Zr", 0.7891, 0.3955, 0.8698], ["O", 0.0058, 0.506, 0.6484], ["O", 0.5894, 0.2482, 0.8529], ["Zr", 0.843, 0.833, 0.9328], ["Zr", 0.5507, 0.5454, 0.8781], ["O", 0.9899, 0.993, 0.9616], ["O", 0.4883, 0.5023, 0.6462], ["O", 0.3336, 0.8416, 0.6934], ["Zr", 0.4883, 0.3186, 0.9434], ["Zr", 0.1691, 0.937, 0.8065], ["O", 0.1606, 0.9896, 0.694], ["Zr", 0.1548, 0.6609, 0.68], ["O", 0.5113, 0.503, 0.9606], ["Zr", 0.5078, 0.8445, 0.6709], ["O", 0.0075, 0.4955, 0.9575], ["Zr", 0.012, 0.6632, 0.7605], ["Mg", 0.6609, 0.5087, 0.6585], ["O", 0.9992, 0.1733, 0.6976], ["Zr", 0.1573, 0.1525, 0.6757], ["Zr", 0.0468, 0.9751, 0.8733], ["O", 0.8338, 0.8485, 0.6931], ["O", 0.0143, 0.1302, 0.8538], ["Zr", 0.4929, 0.341, 0.7215], ["O", 0.521, 0.695, 0.8597], ["O", 0.6899, 0.6899, 0.8134], ["O", 0.1835, 0.6646, 0.9116], ["O", 0.8352, 0.166, 0.645], ["O", 0.5166, 0.4736, 0.7536], ["O", 0.0491, 0.295, 0.9089], ["O", 0.4282, 0.1321, 0.9193], ["Zr", 0.3372, 0.4918, 0.6746], ["O", 0.1272, 0.625, 0.7929], ["O", 0.3202, 0.3269, 0.6996], ["Zr", 0.0928, 0.1646, 0.9358], ["O", 0.7122, 0.5395, 0.8605], ["O", 0.366, 0.9719, 0.8116], ["O", 0.1601, 0.8114, 0.9605], ["O", 0.1628, 0.3429, 0.9597], ["O", 0.8642, 0.6859, 0.9579], ["O", 0.2381, 0.081, 0.8515], ["Zr", 0.1844, 0.4948, 0.9263], ["Zr", 0.548, 0.0564, 0.8351], ["O", 0.9986, 0.8226, 0.9076], ["O", 0.6809, 0.3471, 0.6458], ["O", 0.3027, 0.1461, 0.6471], ["O", 0.7844, 0.1579, 0.7492], ["O", 0.6308, 0.5, 0.6993], ["O", 0.8342, 0.6684, 0.6472], ["O", 0.942, 0.5585, 0.8452], ["O", 0.3247, 0.6567, 0.6499], ["O", 0.6839, 0.0109, 0.8574], ["O", 0.7707, 0.4947, 0.7929], ["Mg", 0.3515, 0.7073, 0.8776], ["O", 0.9025, 0.3179, 0.8559], ["Zr", 0.0299, 0.1747, 0.8031], ["Zr", 0.6871, 0.6081, 0.7752], ["Zr", 0.6806, 0.8477, 0.8373], ["O", 0.821, 0.6599, 0.7422], ["O", 0.1914, 0.4996, 0.8739], ["O", 0.996, 0.0091, 0.6479], ["Zr", 0.8673, 0.688, 0.8333], ["Mg", 0.9806, 0.8343, 0.6687], ["O", 0.6654, 0.6891, 0.9116], ["Mg", 0.2335, 0.904, 0.7227], ["O", 0.5297, 0.0111, 0.9585], ["O", 0.5004, 0.672, 0.6949], ["O", 0.8309, 0.0064, 0.8024], ["O", 0.8435, 0.8413, 0.8568]]}, "definitions": "The barrier for holes is the channel's valence edge less the insulator's, and that for electrons is the insulator's conduction edge less the channel's. By our own rule, the glass's valence edge passes over one filled level for every 20 anions, which in oxides usually puts it 0.2 to 0.7 eV under the highest, and with nitrogen can put it further. Its conduction edge passes over up to as many empty levels that are spread over fewer than ten atoms.", "run_times": ["r²SCAN and HSE06 on the channel's crystal (4 atoms): 11 s on 16 vCPUs (Intel Xeon).", "melt, quench and vibrations of the glass with PET-MAD, 6 runs (98 atoms): 1,348 to 2,539 s each on 4 vCPUs (AMD EPYC).", "r²SCAN relaxation of the glass in the DFT code, 6 runs (98 atoms): 128 to 372 s each on 16 vCPUs (AMD EPYC, Intel Xeon).", "levels of the glass in the DFT code, once with HSE06 and twice with dielectric-dependent PBE0, 6 runs (98 atoms): 221 to 658 s each on 16 vCPUs (AMD EPYC, Intel Xeon).", "melt and quench of the insulator on the channel with PET-MAD, 10 runs (289 atoms): 617 to 16,300 s each on 16 vCPUs (AMD EPYC, Intel Xeon).", "r²SCAN relaxation of the stack in the DFT code, 10 runs (379 atoms): 373 to 605 s each on 16 vCPUs (AMD EPYC, Intel Xeon)."]}